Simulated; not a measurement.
{"formula": "Cm(CO3)F", "space_group": "P-62m", "property": "band gap", "method": {"name": "HSE06, without phonons or spin–orbit coupling, but for the values that name the coupling", "program": "dft", "known_error": "We have no test on such magnets, and in our tests on four magnetic dioxides of actinides HSE06 missed the measured gap by 0.3 eV on average."}, "notes": ["Whether the gap is direct is judged in the zone of the magnetic cell, which is twice as large as the crystal's primitive cell and folds its bands.", "That is with the moments along c, and is only an estimate, since a magnet's band edges may be other states in the two methods.", "The remaining notes are on the crystal's structure and ground state.", "Nearly all the compounds of Cm from which the hull is built are copies of like elements' compounds, so a missing competing phase is likelier than usual.", "r²SCAN can choose the wrong magnetic order, or give one to a crystal that really has none."], "caution": "The crystal's structure or ground state is in some doubt; see the notes after the results.", "values": {"band_gap_eV": 6.49, "gap_type": "indirect, but nearly direct", "least_direct_gap_eV": 6.51, "band_gap_with_spin_orbit_eV": 5.86}, "structure": {"cell": {"a": 7.102, "c": 4.84}, "sites": [["Cm", "3f", 0.3249, 0, 0], ["C", "3g", 0.6045, 0, 0.5], ["O", "3g", 0.4225, 0, 0.5], ["O", "6i", 0.6901, 0, 0.268], ["F", "1a", 0, 0, 0], ["F", "2c", "1/3", "2/3", 0]], "relaxed_in": "r²SCAN", "starting_structure": "a guess, made by putting other elements into another crystal's structure, with its cell estimated from like compounds, by learned potentials and a fit to DFT's volumes"}, "ground_state": {"method": "r²SCAN", "program": "dft", "energy_above_hull_meV_per_atom": 0, "band_gap_eV": 4.26, "band_gap_with_spin_orbit_eV": 3.62, "magnetic_order": "antiferromagnetic"}, "notes_on_the_results": {"notes": ["The gap with spin–orbit coupling is HSE06's, less the 0.63 eV that the coupling takes from the gap in r²SCAN on this structure.", "The remaining notes are on the crystal's structure and ground state.", "The ground state's band edges weren't searched for again with spin–orbit coupling, so its gap with that may be too wide."]}, "run_times": {"this_property": ["HSE06 single point with band energies (36 atoms, 18 k-points, bands at 2 k-points, spin-polarised): 2.9 min on 16 vCPUs (AMD EPYC)."]}}